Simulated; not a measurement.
{"formula": "La3Mn4Si4", "space_group": "I-43m", "property": "a calculation that gave no result", "of": {"calculation": "magnetocrystalline anisotropy", "settings": {"functional": "r2SCAN", "self-consistent": false}}, "method": {"name": "magnetocrystalline anisotropy, for the crystal as relaxed in r²SCAN", "program": "dft"}, "notes": ["The remaining notes are on the crystal's structure and ground state.", "r²SCAN can give a metal moments that are too large, or that the real one lacks, and can choose the wrong order.", "r²SCAN's large moments on Mn made several metals' volumes over 5% too large in our tests."], "structure": {"cell": {"a": 7.678}, "sites": [["La", "6b", 0, 0.5, 0.5], ["Mn", "8c", 0.1266, 0.1266, 0.1266], ["Si", "8c", 0.3089, 0.3089, 0.3089]], "relaxed_in": "r²SCAN", "starting_structure": "a calculated one from the Alexandria database"}, "ground_state": {"method": "r²SCAN", "program": "dft", "energy_above_hull_meV_per_atom": 93, "magnetic_order": "antiferromagnetic"}, "notes_on_the_results": {"notes": ["It gave no orbital moments. Spin–orbit coupling is added to the collinear state by second variation. In r²SCAN the spin moments within atomic spheres are Mn ±3.35 μB. The crystal and its order are cubic, so to second order in the coupling no direction is favoured. The fourth-order constant that is left isn't calculated. In a metal it is usually some hundredths of a MJ/m³, but can be much more where an atom has a large orbital moment. Orbital moments within atomic spheres are all under 0.002 μB. The finest k-mesh has 125 points, with 242 empty bands and a smearing of 0.1 eV.", "The remaining notes are on the crystal's structure and ground state.", "Another structure of this formula, one built by analogy in space group Immm, lies 46 meV per atom below the crystal."]}, "run_times": {"this_calculation": ["r²SCAN single point with force-theorem magnetic anisotropy (22 atoms, 5×5×5 k-mesh, spin-polarised): 95 s on 16 vCPUs (AMD EPYC)."]}}